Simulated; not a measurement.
{"formula": "Y4In2O", "space_group": "P2_1/m", "property": "magnetic ground state among collinear orders", "method": {"name": "r²SCAN", "program": "dft", "known_error": "On metals with no moment on V to Ni or in an f shell in our tests, it told rightly whether a magnet has a net moment or is an antiferromagnet in 4 of 7, gave moments to 7 of 18 that have no magnetic order, and made weak magnets' moments several times too large. Its competing phases and elements may have used one too. Put on one zero, their energies agreed within 0.13 meV per atom in nine of ten, but about one magnetic run in fifty ended in another state."}, "notes": ["The moments are spins alone, and a site's is that within a sphere whose radius is about 0.4 of its atom's shortest bond.", "A label such as In2 counts that element's sites, in the structure's order.", "The polarisation is averaged over about 0.1 eV."], "caution": "Some of these results are doubtful; see the notes after them.", "values": {"magnetic_order": "ferromagnetic", "kind_of_order_is_decided_in_this_method": true, "net_moment_μB_per_formula_unit": 0.25, "magnetisation_T": 0.016, "site_moments_μB": {"In2": -0.04}, "spin_polarisation_at_fermi_level_percent": 32, "list_of_orders": [{"order": "parallel spins", "energy_meV_per_magnetic_atom": 0}, {"order": "no moments", "energy_meV_per_magnetic_atom": 6.8}]}, "structure": {"cell": {"a": 6.37, "b": 6.851, "c": 9.068, "beta": 110.67}, "sites": [["Y", "2e", 0.0807, 0.25, 0.3513], ["Y", "2e", 0.1311, 0.25, 0.9497], ["Y", "4f", 0.464, 0.5024, 0.7236], ["In", "2e", 0.6926, 0.25, 0.0268], ["In", "2e", 0.8115, 0.25, 0.5873], ["O", "2e", 0.2984, 0.25, 0.208]], "relaxed_in": "r²SCAN", "starting_structure": "a calculated one from the Alexandria database"}, "ground_state": {"method": "r²SCAN", "program": "dft", "energy_above_hull_meV_per_atom": 40}, "notes_on_the_results": {"notes": ["By their coarse meshes of k-points, the list's energies can be several meV off.", "DFT often gives a metal weak moments that the real one lacks, so this one's may not be real.", "This is the lowest state found from seven collinear starts. The list's distances and energies, per magnetic atom, are from rougher runs with fewer k-points, on the structure relaxed from parallel spins. With the two compared states relaxed and with the full k-points, the best other state lies 6.1 meV per magnetic atom higher. Most of the moment lies outside the spheres of the atoms that count as magnetic, so these energies aren't couplings between those atoms' spins. The atoms that count as magnetic here are 3/4 of the Y."]}}